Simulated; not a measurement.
{"formula": "Cu2ZnGeSe2S2", "space_group": "Fmm2", "property": "Seebeck coefficient against doping and temperature", "of": {"carriers": "holes"}, "method": {"name": "Boltzmann equation at a constant relaxation time, on r²SCAN's bands with spin–orbit coupling", "program": "The DFT code and BoltzTraP2 26.3.1", "known_error": "In our tests on 18 doped crystals with gaps under 1 eV in r²SCAN, it missed 76 measured coefficients by 24 μV/K in the median, and nine in ten by under 100."}, "notes": ["The undoped values hang on the gap, and the coefficient above all on the assumption that electrons and holes have the same relaxation time. At 300 K they hold only for a perfect crystal, since a real one's defects can outnumber so few carriers.", "Each mass is that of one parabolic band with as many holes and the same conductivity or Seebeck coefficient. Those are of the holes alone, and count the undoped crystal's own among them.", "The values without an axis are for grains of all orientations side by side.", "While one sign of carrier conducts, the coefficient depends on how the relaxation time changes with energy, and not on its length. The second set of values has scattering in proportion to the density of states, which in doped crystals missed measurements by more, nearly always falling short, and sometimes had the wrong sign.", "Doping only moves the Fermi level in the static crystal's bands, which is crude at 10²¹ per cm³. Phonon drag and polarons are left out, and whether the crystal can be so doped or so heated isn't calculated.", "The remaining notes are on the crystal's structure and ground state.", "r²SCAN puts Cu's and Ag's filled d levels too high, so such a compound's gap is typically 0.6 to 1.1 eV too narrow, and can close."], "caution": "Some of these results are doubtful; see the notes after them.", "structure": {"cell": {"a": 7.619, "b": 7.723, "c": 10.919}, "sites": [["Cu", "8b", 0.25, 0.25, 0], ["Zn", "4a", 0, 0, 0.2289], ["Ge", "4a", 0, 0, 0.7338], ["Se", "8c", 0, 0.2466, 0.8647], ["S", "8d", 0.2404, 0, 0.6087]], "relaxed_in": "r²SCAN", "starting_structure": "a calculated one from the Materials Project"}, "values": {"net_doping_per_cm3": [1e+18, 1e+19, 1e+20, 1e+21], "seebeck_coefficient_microvolt_per_K": {"300 K": [474, 283, 133, 70], "600 K": [200, 419, 249, 128], "900 K": [-109, 192, 323, 170]}, "seebeck_coefficient_with_scattering_by_density_of_states_microvolt_per_K": {"300 K": [394, 204, 54, 11], "600 K": [-333, 196, 133, 34], "900 K": [-215, -226, 121, 66]}, "seebeck_coefficient_by_axis_microvolt_per_K": {"a": {"300 K": [460, 268, 114, 67], "600 K": [328, 399, 226, 123], "900 K": [-9, 273, 306, 161]}, "b": {"300 K": [578, 388, 222, 76], "600 K": [-57, 486, 316, 144], "900 K": [-227, 49, 365, 197]}, "c": {"300 K": [496, 303, 148, 69], "600 K": [154, 434, 262, 124], "900 K": [-116, 178, 326, 164]}}, "conductivity_over_relaxation_time_1e18_per_ohm_m_s": {"300 K": [0.052, 0.5, 4.1, 30], "600 K": [0.07, 0.38, 3.5, 28], "900 K": [0.56, 0.54, 3.0, 26]}, "conductivity_over_relaxation_time_by_axis_1e18_per_ohm_m_s": {"a": {"300 K": [0.12, 1.1, 8.1, 43], "600 K": [0.11, 0.71, 6.2, 42], "900 K": [0.66, 0.79, 4.9, 39]}, "b": {"300 K": [0.0089, 0.092, 1.3, 20], "600 K": [0.045, 0.15, 1.6, 19], "900 K": [0.54, 0.4, 1.7, 18]}, "c": {"300 K": [0.032, 0.32, 2.9, 26], "600 K": [0.055, 0.28, 2.7, 23], "900 K": [0.47, 0.44, 2.4, 21]}}, "undoped_seebeck_coefficient_microvolt_per_K": {"300 K": -398, "600 K": -211, "900 K": -140}, "undoped_seebeck_coefficient_with_scattering_by_density_of_states_microvolt_per_K": {"300 K": -660, "600 K": -319, "900 K": -210}, "undoped_seebeck_coefficient_by_axis_microvolt_per_K": {"a": {"300 K": -147, "600 K": -75, "900 K": -47}, "b": {"300 K": -680, "600 K": -355, "900 K": -246}, "c": {"300 K": -494, "600 K": -242, "900 K": -145}}, "undoped_conductivity_over_relaxation_time_1e18_per_ohm_m_s": {"300 K": 0.00059, "600 K": 0.081, "900 K": 0.58}, "undoped_conductivity_over_relaxation_time_by_axis_1e18_per_ohm_m_s": {"a": {"300 K": 0.00075, "600 K": 0.096, "900 K": 0.68}, "b": {"300 K": 0.0005, "600 K": 0.076, "900 K": 0.58}, "c": {"300 K": 0.0005, "600 K": 0.07, "900 K": 0.49}}, "undoped_carriers_of_each_sign_per_cm3": {"300 K": 2200000000000000.0, "600 K": 4.6e+17, "900 K": 4.6e+18}, "fermi_level_below_the_valence_band_top_eV": {"300 K": [-0.08, -0.01, 0.07, 0.23], "600 K": [-0.22, -0.11, 0.02, 0.2], "900 K": [-0.29, -0.23, -0.05, 0.17]}, "conductivity_mass_in_electron_masses": {"300 K": [0.54, 0.56, 0.69, 0.95], "600 K": [0.74, 0.75, 0.8, 1.0], "900 K": [0.91, 0.91, 0.94, 1.1]}, "seebeck_mass_in_electron_masses": {"300 K": [0.86, 0.89, 1.1, 2.4], "600 K": [1.4, 1.4, 1.6, 2.5], "900 K": [1.9, 1.9, 2.0, 2.5]}, "highest_power_factor_over_relaxation_time_1e10_W_per_m_K2_s": {"300 K": 14, "600 K": 46, "900 K": 75}, "doping_at_that_power_factor_per_cm3": {"300 K": 1e+21, "600 K": 1e+21, "900 K": 1e+21}, "seebeck_coefficient_at_that_power_factor_microvolt_per_K": {"300 K": 70, "600 K": 128, "900 K": 170}, "with_a_coefficient_of_at_least_100_microvolt_per_K": {"highest_power_factor_over_relaxation_time_1e10_W_per_m_K2_s": {"300 K": 9.1}, "doping_at_that_power_factor_per_cm3": {"300 K": 3e+20}, "seebeck_coefficient_at_that_power_factor_microvolt_per_K": {"300 K": 100}}, "gap_of_these_bands_eV": 0.4}, "ground_state": {"method": "r²SCAN", "program": "dft", "energy_above_hull_meV_per_atom": 16, "magnetic_order": "none"}, "notes_on_the_results": {"notes": ["The undoped crystal's own electrons and holes change the coefficient by 10 μV/K or more up to 10¹⁸ per cm³ at 600 K and up to 10¹⁹ at 900 K, and the second set's often at heavier doping and lower temperature too. Those values, of which some even have their sign reversed, hang on the gap, and on giving electrons and holes the same relaxation time. r²SCAN usually makes a gap too narrow. HSE06 gives these bands a gap of 1.13 eV.", "The bands have a gap of 0.40 eV, against a gap of 0.40 eV without spin–orbit coupling.", "Within 0.3 eV of their top, the valence bands have maxima at Γ (one valley), at Γ (one valley, 0.09 eV lower) and at the zone-boundary point k = (1, 0, 0) (one valley, 0.25 eV lower). Here k is in the reciprocal axes of the conventional cell. Valleys with a barrier of under 15 meV between them count as one. Where two bands cross, the interpolation can make the crossing look like a valley.", "The sums count the calculated bands' states within 1.2 eV of the band edges, with BoltzTraP2's limit on the Fermi function's argument (fd._FD_XMAX) set to 60. For the second set, our script finds the mean squared velocity at each energy in bins of 0.005 meV, on up to eight randomly shifted k-meshes.", "BoltzTraP2 interpolated the bands from 324 k-points that symmetry leaves distinct, and misses further points near the edges by about 1 meV. As a check, the sums were repeated with those further points in the interpolation, with other random shifts. That changes the given tables of Seebeck coefficients and conductivities by 1% or less, with a coefficient's size taken as at least 86 μV/K and at most 500.", "The highest power factor is sought among the dopings of 10¹⁷ to 10²¹ per cm³ that give the coefficient the carriers' own sign, and leave the Fermi level within 0.5 eV of the gap. At 300, 600 and 900 K it is still rising at one of those limits. At 300 K its coefficient is under 100 μV/K in size, so the carriers' own conduction of heat would leave a poor thermoelectric.", "The remaining notes are on the crystal's structure and ground state.", "Another structure of this formula, one from the Materials Project in space group Pmn2_1, lies 9 meV per atom below the crystal."]}, "run_times": {"this_property": ["r²SCAN+SOC single point with band energies, 4 runs (8 atoms, 128 k-points): from 15 s (bands at 25 k-points) to 46 s (bands at 164 k-points) on 16 vCPUs (AMD EPYC), summing to 2.0 min.", "BoltzTraP2, band interpolation and Boltzmann transport, 2 runs (8 atoms, 10 bands): 52 s (324 irreducible k-points) and 62 s (360 irreducible k-points) on 4 vCPUs (Intel Xeon).", "BoltzTraP2, band interpolation and search for valleys (8 atoms, 10 bands, 324 irreducible k-points): 12 s on 4 vCPUs (Intel Xeon).", "Together these used 40 vCPU-minutes."]}}